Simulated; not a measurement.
{"formula": "LiVCl4", "space_group": "P-1", "property": "relaxed structure and formation energy", "method": {"name": "r²SCAN+U+rVV10 (U = 1 eV on V)", "program": "dft", "known_error": "On oxides and halides with a U in our tests, it missed measured formation enthalpies by 0.03 eV per atom and volumes by 2% on average. Its competing phases and elements may have used any of our builds. Put on one zero, their energies agreed within 0.13 meV per atom in nine of ten, but about one magnetic run in fifty ended in another state."}, "notes": ["A learned potential took the relaxation's first steps, and DFT finished it. No distortion of lower symmetry was looked for, except any that an order of spins or orbitals brings, so the crystal may be unstable against one.", "The hull is built from a list of measured and predicted phases of these elements, in the same method. Most of those were relaxed by a learned potential and then loosely by DFT, which in a few left the potential's cell as it was.", "The energies of the metals with a U, and of O₂, F₂ and Cl₂, each have a shift that is fitted to measured formation enthalpies.", "A label such as Cl1 counts that element's sites, in the structure's order.", "The crystal's structure is within 0.1 Å of space group C2/m.", "The formation energy is relative to bcc Li, V's fitted energy and Cl₂'s fitted energy.", "Our list of phases has no other structure of this formula, so none was compared.", "Its gap is called direct or indirect in the zone of the magnetic cell, which is twice as large as the crystal's primitive cell and folds its bands.", "In our tests on five chlorides and bromides, the gap in r²SCAN with a U was up to 1.5 eV too narrow.", "r²SCAN+U+rVV10 can choose the wrong magnetic order, or give one to a crystal that really has none.", "With a U, an order of the d orbitals can distort a crystal far more than it really does."], "caution": "Some of these results are doubtful; see the notes after them.", "values": {"formation_energy_eV_per_atom": -1.679, "energy_above_hull_meV_per_atom": 10, "band_gap_eV": 1.38, "gap_is_direct": true, "least_direct_gap_eV": 1.38, "density_g_per_cm3": 2.65, "volume_Å3_per_atom": 20.86, "magnetic_order": "antiferromagnetic", "kind_of_order_is_decided_in_this_method": true, "net_moment_μB_per_formula_unit": 0.0, "dimensions_of_bonding": 2, "is_polar": false, "nearest_neighbours_Å": {"V–Cl": 2.33, "Li–Cl": 2.47}, "neighbours": {"Li": "6 Cl (2 at 2.47, 2 at 2.48 and 2 at 2.56 Å) [LiCl₆ octahedron, angles 83 to 97°]", "V": "6 Cl (2 at 2.33, 2 at 2.41 and 2 at 2.46 Å) [VCl₆ octahedron, angles 87 to 93°]", "Cl1": "2 V at 2.41 and 2.46 Å and 1 Li at 2.56 Å", "Cl2": "1 V at 2.33 Å and 2 Li at 2.47 and 2.48 Å"}, "shortest_distances_of_other_pairs_Å": {"Li–Li": 3.54, "V–V": 3.54, "Li–V": 3.56}, "lowest_mixture_of_other_formulas": [{"formula": "VCl3", "space_group": "P-1", "share_of_atoms": 0.533, "formation_energy_eV_per_atom": -1.498, "structure_is_from": "the Materials Project"}, {"formula": "Li5VCl8", "space_group": "Cmmm", "share_of_atoms": 0.467, "formation_energy_eV_per_atom": -1.908, "structure_is_by_analogy": true}], "energy_above_that_mixture_meV_per_atom": 10}, "structure": {"cell": {"a": 3.543, "b": 6.184, "c": 6.704, "alpha": 62.83, "beta": 75.11, "gamma": 89.81}, "sites": [["Li", "1a", 0, 0, 0], ["V", "1e", 0.5, 0.5, 0], ["Cl", "2i", 0.1246, 0.7707, 0.7583], ["Cl", "2i", 0.3928, 0.7019, 0.2263]], "relaxed_in": "r²SCAN+U+rVV10 (U = 1 eV on V)", "before_relaxation": {"source": "a calculated one from the Alexandria database", "space_group": "C2/m", "cell": {"a": 14.03, "b": 3.588, "c": 6.272, "beta": 114.42}, "sites": [["Li", "2a", 0, 0, 0], ["V", "2d", 0, 0.5, 0.5], ["Cl", "4i", 0.1069, 0, 0.7451], ["Cl", "4i", 0.3982, 0, 0.716]]}}, "notes_on_the_results": {"notes": ["The crystal's relaxation began in space group C2/m with 6 atoms in the primitive cell, and didn't keep that symmetry.", "Through its 6 Cl, Li shares edges with 2 Li and 4 V. Through its 6 Cl, V shares edges with 4 Li and 2 V.", "The strongest bonds, judged by their lengths, form layers, and the shortest contact between those is Cl–Cl at 3.65 Å.", "Occupations of the d shells' natural orbitals, out of 1 for each spin, with U = 1 eV on V: V, majority 0.99 × 2, 0.33, 0.24, 0.15 and minority 0.26, 0.21, 0.10, 0.07, 0.05.", "The electrons with a U may settle in several states, and this is the lowest that a search found in this cell. The orbitals with a U have less symmetry than the starting structure, and the atoms were free to follow."]}, "run_times": {"relaxation_and_ground_state": ["The learned potential PET-OMat, first guess at the structure, which DFT may not use (6 atoms): 9 s on 4 vCPUs (AMD EPYC).", "r²SCAN+U+rVV10 single point, 23 runs: from 8 s (6 atoms, 54 k-points, light settings) to 24 s (6 atoms, 96 k-points, spin-polarised) on 4 vCPUs, summing to 5.1 min.", "r²SCAN+U+rVV10 single point, 10 runs (spin-polarised, light settings): from 5 s (12 atoms, 36 k-points) to 13 s (12 atoms, 64 k-points) on 16 vCPUs (AMD EPYC), summing to 83 s.", "r²SCAN+U+rVV10 search for the lowest filling of the orbitals, 3 runs (spin-polarised, light settings): from 22 s (12 atoms, 12 k-points) to 87 s (6 atoms, 16 k-points) on 4 vCPUs (AMD EPYC), summing to 3.0 min.", "r²SCAN+U+rVV10 relaxation, 7 runs (spin-polarised): from 11 s (6 atoms, 96 k-points, 3 steps) to 31 s (12 atoms, 48 k-points, 7 steps) on 16 vCPUs (AMD EPYC), summing to 2.4 min.", "r²SCAN+U+rVV10 single point with band energies, 2 runs (12 atoms, 180 k-points, spin-polarised): 15 s (bands at 23 k-points) and 24 s (bands at 142 k-points) on 16 vCPUs (AMD EPYC).", "Together these used 1.7 vCPU-hours."]}}